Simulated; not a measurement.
{"formula": "WFe3Ir4", "space_group": "C2/m", "property": "magnetic ground state among collinear orders", "method": {"name": "r²SCAN", "program": "dft", "known_error": "On metals of V to Ni other than oxides and halides in our tests, it told rightly whether a magnet has a net moment or is an antiferromagnet in 82 of 96, made strong magnets' net moments 14% too large on average, and gave moments to 13 of 22 that have no magnetic order. Its competing phases and elements may have used any of our builds. Put on one zero, their energies agreed within 0.13 meV per atom in nine of ten, but about one magnetic run in fifty ended in another state."}, "notes": ["The moments are spins alone, and a site's is that within a sphere whose radius is about 0.4 of its atom's shortest bond.", "A label such as Fe1 counts that element's sites, in the structure's order.", "The values with spin–orbit coupling rest on a further run, with no atom moved and the spins started along c. All the others leave it out.", "Moments that are too large can reverse the polarisation's sign, as they do in iron.", "r²SCAN puts the magnetic metals Cr, Fe and Co too low in energy beside many of their compounds, so one that has been made can seem unstable, most of all where that element is among its competing phases.", "In our tests r²SCAN made most magnetic metals' net moments too large, a few by over half. A weak moment can be several times too large, and even a large one may not be real."], "caution": "Some of these results are doubtful; see the notes after them.", "structure": {"cell": {"a": 8.201, "b": 3.908, "c": 7.789, "beta": 118.42}, "sites": [["W", "2a", 0, 0, 0], ["Fe", "2c", 0, 0, 0.5], ["Fe", "4i", 0.4983, 0, 0.7494], ["Ir", "4i", 0.2486, 0, 0.8735], ["Ir", "4i", 0.2541, 0, 0.3769]], "relaxed_in": "r²SCAN", "starting_structure": "a calculated one from the Alexandria database"}, "values": {"magnetic_order": "ferrimagnetic", "kind_of_order_is_decided_in_this_method": true, "net_moment_μB_per_formula_unit": 3.12, "magnetisation_T": 0.33, "site_moments_μB": {"W": -0.26, "Fe1": -3.12, "Fe2": 3.09, "Ir1": 0.11, "Ir2": 0.12}, "spin_polarisation_at_fermi_level_percent": -19, "with_spin_orbit": {"sizes_of_spin_moments_μB": {"W": 0.25, "Fe": 3.09}, "net_spin_moment_μB_per_formula_unit": 3.06}, "without_it_on_the_same_k_points": {"sizes_of_spin_moments_μB": {"W": 0.26, "Fe": 3.1}, "net_spin_moment_μB_per_formula_unit": 3.07}, "list_of_orders": [{"order": "the ground state's order (spins opposed in all of the Fe1–Fe2 pairs at 2.76 Å, all at 3.64 Å and none of the Fe2–Fe2 pairs at 3.86 Å)", "energy_meV_per_magnetic_atom": -57}, {"order": "spins opposed in half of the Fe1–Fe2 pairs at 2.76 Å, none at 3.64 Å and all of the Fe2–Fe2 pairs at 3.86 Å", "energy_meV_per_magnetic_atom": -51}, {"order": "spins opposed in none of the Fe1–Fe2 pairs at 2.76 Å, all at 3.64 Å and none of the Fe2–Fe2 pairs at 3.86 Å", "energy_meV_per_magnetic_atom": -27}, {"order": "parallel spins", "energy_meV_per_magnetic_atom": 0}]}, "ground_state": {"method": "r²SCAN", "program": "dft", "energy_above_hull_meV_per_atom": 88}, "notes_on_the_results": {"notes": ["By their coarse meshes of k-points, the list's energies can be several meV off.", "The polarisation is averaged over about 0.1 eV, and is negative since it favours the minority spin.", "Spins are opposed in all of the Fe1–Fe2 pairs at 2.76 Å and in all at 3.59 Å.", "This is the lowest state found from 15 collinear starts. The list's distances and energies, per Fe, are from rougher runs with fewer k-points, on the structure relaxed from parallel spins. With the two compared states relaxed and with the full k-points, this state lies 64 meV per Fe below parallel spins. The list leaves out further states, from −17.4 up."]}}